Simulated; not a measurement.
{"formula": "Ti2Rh3", "space_group": "I4/mmm", "property": "optical response and colour of a metal", "method": {"name": "r²SCAN", "program": "dft", "known_error": "In our tests on 21 metals, its reflectance near 633 nm missed the measured one by 4 percentage points in the median, but by 19 to 28 in copper, TiN and AuAl₂, and in an earlier test by 38 in VN."}, "notes": ["The spectrum is that of independent particles, without local fields or spin–orbit coupling. The free electrons' damping isn't calculated, but taken as 0.1 eV. The transitions between bands are smeared by 0.1 eV, and their lifetimes, which would smooth peaks and dips, are left out.", "A reflectance is a flat surface's at normal incidence, and the colour is that of its mirror reflection in daylight. They and ε are means over polarisations. The film is free-standing and has that mean ε, and the sunlight is AM1.5G. The sphere is far smaller than the wavelength, and a value for a range is a mean over photon energy. The dip is the lowest clear local minimum from 390 to 750 nm, and its place is only rough.", "The lowest plasmon is taken as the first energy at which ε₁ rises through zero with an ε₂ under 2, or under 5 if that zero is sharp. The strongest peak of energy loss can lie far higher. Over 8 eV ε₁ often grazes zero, so the plasmon can be many eV wide, and another zero could have counted. Its energy hasn't been tested against measurement."], "values": {"unscreened_plasma_energy_of_free_electrons_eV": 3.88, "least_unscreened_plasma_energy_over_polarisations_eV": 3.75, "polarisation_of_plasmon_and_onset": "none, as they are those of the mean ε", "lowest_plasmon_eV": 10.63, "interband_onset_eV": null, "reflectance_percent": {"450 nm": 53, "550 nm": 51, "633 nm": 48, "650 nm": 48}, "permittivity_at_633_nm": {"ε1": 12, "ε2": 18}, "dip_in_reflectance": {"wavelength_nm": 660, "reflectance_percent": 47}, "interband_ε2": {"0.5 eV": 65, "0.75 eV": 39, "1 eV": 30, "1.25 eV": 27, "1.5 eV": 20, "2 eV": 19, "3 eV": 26, "5 eV": 13}, "colour_CIELAB": {"L*": 76, "a*": -1, "b*": -2, "C*": 3}, "sunlight_absorbed_by_an_opaque_piece_percent": 44, "daylight_through_a_10_nm_film_percent": 19, "width_of_hyperbolic_range_eV": 0.0, "absorption_of_a_small_sphere_in_water_um2_per_um3": {"400 to 700 nm": 8.4, "700 to 1350 nm": 5.1}, "mean_interband_ε2_from_800_to_2500_nm": 34}, "structure": {"cell": {"a": 3.114, "c": 15.12}, "sites": [["Ti", "4e", 0, 0, 0.3931], ["Rh", "2a", 0, 0, 0], ["Rh", "4e", 0, 0, 0.1876]], "relaxed_in": "r²SCAN", "starting_structure": "a calculated one from the Alexandria database"}, "ground_state": {"method": "r²SCAN", "program": "dft", "energy_above_hull_meV_per_atom": 81, "magnetic_order": "none"}, "notes_on_the_results": {"notes": ["The free electrons' plasma energy is 3.88 eV (3.9 across c and 3.8 along c). The mean ε₁ first rises through zero at 1.38 eV, but with an ε₂ of 23 that is too damped to count as a plasmon. The lowest zero that is sharp, or has little loss, is the plasmon at 10.63 eV.", "Up to 8 eV, the mean ε₂ of the transitions between bands has a local peak of 30 at 3.4 eV. It is already over 1 at 0.3 eV, the lowest energy that is looked at, so no onset is given. A clear window, in which it stays under 1 just above the plasmon, is looked for only where the plasmon lies under 5 eV.", "The absorption of a small sphere of it in water has no strong, clear peak between 0.5 and 5 eV, but rises to 39 μm² per μm³ by 5 eV. The sphere's plasmon needs ε₁ near −3.5 and a small ε₂.", "From 0.83 eV to 1.62 eV, ε₁ is negative for one polarisation and positive for another, and that is the widest of several such stretches. But to count as hyperbolic it has to be larger in size than ε₂ in both, and no such range is 0.05 eV wide. Within that stretch it comes nearest at 0.93 eV, where ε is −15 + 39i across c and 6.8 + 18i along c."]}, "run_times": {"this_property": ["r²SCAN single point with independent-particle optics (5 atoms, 800 k-points, 400-point k-mesh for the optics, 88 bands, k·p interpolation between the k-points): 48 s on 4 vCPUs (AMD EPYC)."]}}